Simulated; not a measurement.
{"material": "amorphous Ge₂₂As₁₄Se₅₃Te₁₁", "family": "selector and phase-change alloys", "design": {"base": "Se", "second": "Ge", "second_percent": 22, "third": "As", "third_percent": 14, "fourth": "Te", "fourth_percent": 11}, "nominal_atomic_percent": {"As": 14.0, "Ge": 22.0, "Se": 53.0, "Te": 11.0}, "method": "One cell of this glass, which learned potentials quenched from the melt and DFT then relaxed. One cell's values scatter about the glass's. The melts were cooled under a load, which was chosen to bring six trial glasses near their measured densities. So fast a quench leaves more disorder than a real glass has, and the composition may really crystallise or unmix. VASP then calculated the cells in r²SCAN+rVV10 at one k-point, without spin. A cell counts as relaxed if no force is over 0.15 eV/Å. A learned potential proposes how the ions follow a strain or a field, and directions in which it slides are pinned. That can leave one cell's modulus a fifth too high. The moduli are Voigt's averages, an upper bound. Neighbours are counted within 0.4 Å of the sum of their covalent radii but not across four-membered rings, and their means are over the atoms. The mean bond length averages each kind of bond's median. The formation energy is from the elements' crystals and molecules, whose runs had their own cutoff and k-meshes, with no correction. The electrons' responses are plain r²SCAN's. The spectrum is of independent electrons on a finer mesh, with the empty bands raised by HSE06's shift. Tauc's line is fitted where α is 100,000 to 400,000 per cm. The index is at 1550 nm, from that spectrum alone. The index leaves out the defects' absorption, below the Tauc gap or under 0.25 eV in r²SCAN. A nearly gapless cell's index can be a fifth from the others'.", "check_against_measurements": {"summary": "Against measurements on chalcogenide films and glasses, this method's mean error, and its root-mean-square error in a change, were: density 3% low and 4% (32 cases, and 1 with no value); Young's modulus 14% low and 20% (32 cases); index 7% high and 11% (18 cases); dielectric constant κ 4% high and 24% (8 cases, and 2 with no value); Tauc gap 22% low and 29% (27 cases). Over amorphous materials of all sorts, they were 1% high and 2% for 50 bond lengths, and 1% high and 13% for 53 coordination numbers. Between like materials the Tauc gap did no better than predicting no change. There were too few cases to judge dielectric constant κ. No formation energy or thermal conductivity was compared.", "properties": {"density": {"bar": "met", "least_change_taken_as_resolved": "10%"}, "Young's modulus": {"bar": "missed, with an error in a change of 20%, against a bar of 13% and 44% for predicting no change", "least_change_taken_as_resolved": "22%"}, "refractive index": {"bar": "missed, with an error in a change of 11%, against a bar of 3.5% and 22% for predicting no change", "least_change_taken_as_resolved": "13%"}, "mean bond length": {"bar": "missed, with an error in a change of 2.7% among films, against a bar of 2% and 22% for predicting no change", "least_change_taken_as_resolved": "4%"}, "mean coordination number": {"bar": "missed, with an error in a change of 13% (15% among films), against a bar of 10% and 69% for predicting no change", "least_change_taken_as_resolved": "17%"}}, "failed": {"Tauc gap, between like materials": "an error in a change of 29%, against a bar of 9% and 24% for predicting no change"}}, "atoms_in_the_cell": {"As": 14, "Ge": 22, "Se": 53, "Te": 11}, "density_g_per_cm3": 4.518, "youngs_modulus_gpa": 14.32, "mean_coordination": 2.58, "mean_bond_length_angstrom": 2.446, "formation_energy_ev_per_atom": -0.121, "static_dielectric_constant": 11.445, "refractive_index": 2.819, "tauc_gap_ev": 1.302, "bulk_modulus_gpa": 12.645, "shear_modulus_gpa": 5.46, "electronic_dielectric_constant": 7.559, "hse06_gap_between_levels_at_gamma_ev": 1.521, "failures": [], "structure_from_the_learned_potential": {"cubic_cell_side_angstrom": 14.521, "positions_angstrom": {"As": [[1.643, 14.326, 3.501], [1.322, 9.064, 13.991], [4.525, 4.263, 12.928], [12.567, 2.897, 9.477], [6.064, 11.532, 3.505], [10.77, 14.014, 6.371], [10.586, 13.645, 2.64], [2.411, 1.625, 12.513], [12.631, 5.033, 2.847], [13.535, 7.357, 2.362], [3.576, 9.932, 10.998], [10.556, 6.635, 10.028], [5.895, 0.149, 12.996], [0.218, 0.716, 13.284]], "Ge": [[14.313, 5.874, 9.153], [10.66, 1.645, 11.814], [0.099, 1.026, 6.764], [6.151, 9.255, 8.762], [7.777, 0.329, 6.84], [7.055, 10.152, 0.007], [1.853, 6.63, 0.023], [5.14, 5.578, 7.718], [6.592, 3.695, 5.811], [12.254, 1.309, 0.802], [8.543, 11.837, 8.663], [8.65, 5.418, 2.984], [13.607, 6.902, 12.51], [8.892, 9.32, 11.336], [5.755, 7.889, 3.015], [1.994, 3.777, 8.347], [7.425, 2.949, 11.789], [13.463, 9.54, 5.433], [2.171, 12.545, 12.147], [10.842, 7.534, 4.679], [3.358, 10.208, 2.196], [0.494, 12.22, 6.162]], "Se": [[0.542, 10.064, 7.146], [11.875, 13.491, 0.592], [0.085, 1.701, 0.955], [2.32, 1.708, 7.299], [7.433, 9.758, 2.519], [12.122, 6.017, 8.303], [13.46, 8.955, 13.686], [6.932, 13.574, 8.61], [12.331, 0.71, 10.358], [4.157, 11.445, 12.826], [10.789, 12.415, 8.193], [7.848, 9.983, 7.289], [14.148, 13.555, 7.933], [7.418, 4.873, 7.73], [12.958, 2.669, 7.133], [4.038, 4.267, 9.416], [4.365, 8.467, 0.989], [9.217, 0.005, 12.608], [9.755, 1.516, 7.271], [6.519, 5.11, 11.886], [2.512, 14.483, 10.812], [6.986, 8.058, 10.608], [10.895, 8.989, 10.086], [11.312, 9.075, 6.391], [14.178, 0.863, 4.431], [11.521, 8.593, 2.653], [0.802, 13.018, 13.994], [2.559, 13.249, 5.493], [4.568, 4.895, 5.511], [11.79, 5.371, 5.03], [8.816, 11.871, 0.022], [0.041, 5.212, 13.882], [7.981, 3.319, 3.934], [9.401, 3.238, 10.528], [11.619, 2.863, 13.603], [8.414, 11.606, 11.032], [1.059, 10.164, 1.603], [8.723, 13.371, 5.228], [11.553, 5.826, 12.063], [10.562, 5.169, 1.587], [0.343, 3.677, 10.241], [4.685, 11.065, 9.179], [3.641, 6.463, 12.919], [4.527, 12.261, 1.793], [1.112, 5.659, 7.197], [0.132, 7.741, 4.464], [0.396, 7.583, 10.617], [5.74, 1.461, 10.991], [4.471, 7.848, 7.825], [3.945, 0.857, 14.243], [5.819, 1.487, 6.22], [8.5, 7.098, 4.665], [1.388, 10.914, 10.626]], "Te": [[7.209, 5.971, 0.864], [7.864, 1.768, 14.138], [1.38, 3.886, 3.506], [5.58, 3.681, 0.865], [2.777, 6.055, 2.424], [9.252, 8.653, 13.785], [8.012, 13.548, 1.739], [13.383, 11.83, 4.193], [3.304, 1.879, 3.433], [10.802, 1.743, 2.891], [4.157, 9.789, 4.627]]}}, "structure_relaxed_by_dft": {"cubic_cell_side_angstrom": 14.466, "positions_angstrom": {"As": [[1.643, 14.283, 3.728], [1.108, 9.03, 13.749], [4.715, 4.33, 12.808], [13.204, 3.357, 9.92], [5.586, 11.448, 3.752], [10.961, 13.877, 6.635], [10.544, 13.512, 2.582], [2.71, 1.654, 12.628], [12.545, 5.08, 2.627], [13.579, 7.448, 2.3], [3.335, 9.714, 10.64], [9.997, 6.496, 10.044], [6.053, 0.218, 12.932], [0.479, 0.715, 13.252]], "Ge": [[13.507, 5.64, 8.974], [10.884, 1.427, 11.773], [0.308, 1.238, 7.049], [6.052, 9.224, 8.415], [7.87, 0.156, 6.468], [6.8, 10.247, 0.257], [1.7, 6.57, 14.303], [5.379, 5.417, 7.405], [6.601, 3.337, 5.456], [12.322, 1.258, 0.816], [8.372, 11.948, 8.707], [8.652, 5.53, 3.043], [13.223, 6.871, 12.31], [8.426, 9.297, 11.238], [5.333, 7.801, 3.102], [2.019, 4.09, 8.393], [7.711, 3.023, 11.803], [13.627, 9.562, 5.481], [2.359, 12.428, 12.116], [10.968, 7.521, 4.757], [3.059, 10.218, 2.098], [0.696, 12.292, 6.397]], "Se": [[0.701, 10.068, 7.253], [11.889, 13.42, 0.535], [0.207, 1.694, 0.977], [2.527, 2.099, 7.196], [7.058, 9.708, 2.83], [11.235, 5.79, 8.125], [13.186, 8.916, 13.534], [6.785, 13.65, 8.317], [12.581, 0.387, 10.733], [4.199, 10.99, 12.545], [10.65, 12.571, 8.647], [7.89, 10.118, 7.25], [14.377, 13.641, 8.176], [7.407, 4.135, 7.555], [12.954, 2.654, 7.582], [4.021, 5.013, 9.311], [4.135, 8.459, 0.963], [9.265, 14.357, 12.573], [9.728, 1.5, 7.012], [6.824, 5.218, 11.999], [3.002, 14.424, 10.972], [6.516, 8.056, 10.419], [10.442, 8.855, 10.053], [11.567, 8.975, 6.525], [14.198, 0.948, 4.732], [11.597, 8.689, 2.758], [1.119, 12.99, 14.035], [2.729, 13.407, 5.716], [4.599, 4.599, 5.306], [11.906, 5.31, 4.886], [8.765, 11.68, 0.308], [14.318, 5.199, 13.654], [8.16, 3.296, 3.685], [9.614, 3.023, 10.422], [11.379, 2.792, 13.711], [7.964, 11.596, 11.019], [0.797, 10.141, 1.418], [9.139, 12.981, 5.269], [11.203, 5.699, 11.998], [10.415, 5.452, 1.473], [1.054, 3.326, 10.451], [4.347, 10.847, 8.75], [3.588, 6.458, 12.739], [4.295, 12.273, 1.849], [0.699, 5.682, 7.223], [0.31, 7.781, 4.4], [14.208, 7.521, 10.27], [5.907, 1.671, 11.014], [5.359, 7.683, 6.727], [4.242, 0.97, 14.405], [5.985, 1.035, 5.331], [8.614, 7.12, 4.821], [1.287, 11.019, 10.542]], "Te": [[6.891, 6.195, 1.205], [8.072, 1.639, 14.082], [1.304, 3.909, 3.642], [5.502, 3.714, 0.87], [2.531, 5.994, 2.302], [8.864, 8.687, 13.686], [7.931, 13.585, 1.857], [13.54, 11.921, 4.373], [3.197, 1.913, 3.204], [11.092, 1.578, 3.062], [3.526, 9.896, 4.608]]}}, "run_times": ["melt and quench on a learned NEP in LAMMPS, and an anneal on PET-MAD-S 1.6, 6 runs (100 atoms): 775 to 813 s each on 4 vCPUs (AMD EPYC).", "r²SCAN+rVV10 relaxation in VASP, 6 runs (100 atoms): 692 to 1,954 s each on 16 vCPUs (AMD EPYC, Intel Xeon).", "r²SCAN response to a field in VASP, 3 runs (100 atoms): 1,455 to 2,174 s each on 16 vCPUs (AMD EPYC).", "r²SCAN+rVV10 force constants in VASP, 3 runs (100 atoms): 663 to 771 s each on 16 vCPUs (AMD EPYC).", "r²SCAN+rVV10 elastic constants in VASP, 6 runs (100 atoms): 663 to 1,872 s each on 16 vCPUs (AMD EPYC, Intel Xeon).", "HSE06 levels in VASP, 4 runs (100 atoms): 135 to 560 s each on 16 vCPUs (AMD EPYC, Intel Xeon).", "r²SCAN optical spectrum in VASP, 4 runs (100 atoms): 363 to 1,204 s each on 16 vCPUs (AMD EPYC, Intel Xeon).", "r²SCAN response to a field in VASP, with no result: 5,471 s on 16 vCPUs (AMD EPYC)."]}